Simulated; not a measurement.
{"formula": "MnCl2·H2O", "space_group": "Pnma", "property": "altermagnetism and spin splitting", "method": {"name": "r²SCAN+U+rVV10 (U = 1.7 eV on Mn)", "program": "dft", "known_error": "Its classing of a given order agreed with a second analysis for all 137 antiferromagnets in our tests, and r²SCAN overstated the largest splitting by 40% in the one metal that we set against photoemission (Yang et al., arXiv:2405.12575)."}, "notes": ["These values belong to the calculated collinear order, which may well not be the real one, and another order would have others.", "A mean splitting is over a k-mesh with points where symmetry allows no splitting, which in our tests made it typically 5% too low, and can hide most of a small one.", "The remaining notes are on the crystal's structure and ground state.", "In our tests on five chlorides and bromides, the gap in r²SCAN with a U was up to 1.5 eV too narrow.", "r²SCAN+U+rVV10 can choose the wrong magnetic order, or give one to a crystal that really has none."], "caution": "Some of these results are doubtful; see the notes after them.", "values": {"is_altermagnet": true, "largest_spin_moment_within_a_sphere_μB": 4.18, "wave_type": "d", "mean_splitting_in_the_top_1_eV_of_filled_states_eV": 0.002, "mean_splitting_in_the_bottom_1_eV_of_empty_states_eV": 0.002, "largest_splitting_in_those_filled_states_eV": 0.018, "is_clearly_below_other_sorts_of_order": false, "best_other_order_less_best_altermagnet_meV_per_magnetic_atom": 0.0}, "structure": {"cell": {"a": 8.957, "b": 3.669, "c": 11.35}, "sites": [["Mn", "4c", 0.1835, 0.25, 0.0193], ["O", "4c", 0.34, 0.25, 0.1571], ["H", "4c", 0.3139, 0.25, 0.2402], ["H", "4c", 0.448, 0.25, 0.1494], ["Cl", "4c", 0.1856, 0.25, 0.4084], ["Cl", "4c", 0.4657, 0.25, 0.6287]], "relaxed_in": "r²SCAN+U+rVV10 (U = 1.7 eV on Mn)", "starting_structure": "a measured one, of the deuterated compound, from the Crystallography Open Database"}, "ground_state": {"method": "r²SCAN+U+rVV10", "program": "dft", "energy_above_hull_meV_per_atom": 0, "magnetic_order": "antiferromagnetic", "kind_of_order_is_decided_in_this_method": false}, "notes_on_the_results": {"notes": ["In the calculated order, spins are parallel out to 5.98 Å, and opposed in all of the Mn–Mn pairs at 6.08 Å and in none at 6.43 Å. The real crystal's pattern can be another.", "It is an altermagnet, of d-wave type. No translation or inversion takes one spin's atoms to the other's, but a twofold screw rotation does. So the two spins' bands are split, with a sign that changes across two surfaces through Γ. Of the orders that were searched, the best that isn't an altermagnet lies within 0.5 meV per Mn of it, which is too close to rank. That compares the best order of each sort on the structure and k-points of the search's rougher runs, and so leaves out what each gains by relaxing. The two oppose about the same shares of the near pairs of spins, so a list of orders by those shares may show them as one. An order that alternates from cell to cell is no altermagnet. For each of the 7 distinct ways to double the cell, the one that is most like this order was also run, with no atom moved from this order's own relaxed structure. The lowest of those, which alternates across the (100) planes, lies within 0.5 meV per Mn of it, which is too close to rank. The energy that is given for the best other order counts the lowest of the doubled cells too.", "The splittings leave out spin–orbit coupling, and are between each band and the same band of the other spin at its k-point. The largest splitting found in the top 1 eV of the filled states is 0.018 eV, between −0.42 and −0.40 eV from the valence top, at a point near k = (0.25, 0, 0.17). Bands are paired in order of energy, which understates a splitting where they cross. Here k is in the reciprocal axes of the conventional cell.", "The remaining notes are on the crystal's structure and ground state.", "The magnetic order is undecided, since the lowest states are too close to rank with confidence.", "The gap depends on the order: in r²SCAN+U+rVV10 and on the same k-points, another state, with a net moment of 5.0 μB per formula unit, has a gap that is 0.05 eV narrower."]}, "run_times": {"this_property": ["r²SCAN+U+rVV10 single point, 8 runs (spin-polarised): from 12 s (24 atoms, 48 k-points) to 42 s (48 atoms, 24 k-points) on 16 vCPUs (AMD EPYC), summing to 3.1 min."]}}